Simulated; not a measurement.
{"material": "Sc₂Pt on diamond(111)", "family": "contacts to diamond", "design": {"semiconductor": "diamond", "face": "(111)", "contact": "Sc2Pt", "termination": null}, "name": "Sc₂Pt on diamond(111)", "semiconductor": "diamond", "semiconductor_face": "(111)", "contact": "Sc2Pt", "contact_structure": "relaxed from COD 2106085", "contact_space_group": "Pnma", "spin": "none, so any magnetic order is left out", "terminating_element": null, "segregated_element": null, "method": "Periodic cells of alternating semiconductor and contact, each with two interfaces and its own orientation of the contact, which takes the strain. The learned potential PET-MAD chose each cell's endings and arrangement. Our DFT code then relaxed all but the semiconductor's middle in r²SCAN (PAW, 480 eV). A barrier joins r²SCAN's Fermi level to the bulk's HSE06 band edges through the electrostatic potential in that middle, with spin–orbit coupling in the valence edge. It and the interface energy are means of the cell's two interfaces. The interface energy is against the bulk semiconductor and the strained contact, whose strain energy is the learned potential's, at the chemical potentials given, which are in the middle of any range that is left free, and against the pure element for any added atoms. That with no reservoir has each cell at the potentials that favour it least, of those that the two crystals allow. A relaxation has settled once its forces are under 0.12 eV/Å and the next step promises under 0.03 eV, or once they are under 0.35 eV/Å and two steps have gained under 0.03 eV.", "check_against_measurements": {"summary": "This method failed its comparison with measurements on such contacts. Against published hole barriers of 38 contacts on bare or terminated diamond, it was 0.62 eV off (root mean square), and 0.31 eV too high on average. The difference between two contacts or terminations was 0.66 eV off, which ties with the 0.67 eV of predicting none. Compounds and interface energies are unchecked. That comparison came before terminated faces were made to keep their order, and a rerun of most of those cases was no better. The calculated gap is 5.30 eV, against a measured 5.47 (as quoted by Baumann and Nemanich, Journal of Applied Physics 83, 2072, 1998). So these values are this method's, and aren't known to be a real contact's.", "properties": {}}, "notes": ["every interface is clean and at 0 K; the search lets the outer 3 to 4 Å of each crystal mix, which for a reactive metal can take up most or all of the contact, as that may be only 11 Å thick", "the search is short and can miss the lowest arrangement, and the barriers have no image lowering or band bending", "the k-mesh is shifted to leave out the zone's centre, so states at a band's very edge aren't sampled; a negative barrier means that the Fermi level lies in the band, and its size is rough", "VASP supplied the band edges' small steps from the k-mesh to the true extrema, and the spin–orbit shift"], "electron_barrier_eV": 4.18, "hole_barrier_eV": 1.11, "hse06_band_gap_eV": 5.3, "interface_energy_J_per_m2": 2.71, "interface_energy_with_no_reservoir_J_per_m2": 2.86, "values_are": "means over the cells", "cells_without_a_result": 0, "barrier_standard_error_eV": 0.1, "barrier_standard_error_is": "from the 0.14 eV by which such a contact's cells usually scatter", "chemical_potentials_against_the_elements_eV": {"C": 0.0, "Sc": -0.81, "Pt": -1.61}, "cells": [{"contact_face": "(101)", "contact_strains_percent": [-3.0, -4.5], "area_angstrom2": 43.9, "formula": "C144Pt8Sc18", "electron_barrier_eV": 4.13, "hole_barrier_eV": 1.17, "interface_energy_J_per_m2": 2.67, "rough_electron_barriers_at_the_semiconductors_upper_and_lower_faces_from_the_field_in_its_middle_eV": [4.23, 4.03], "k_mesh": [6, 4, 1], "largest_force_eV_per_angstrom": 0.319, "relaxation_settled": true, "thickest_mixed_layer_angstrom": 0.0, "contact_atoms": 26, "contact_atoms_over_3.6_angstrom_from_the_semiconductors": 17, "structure_from_the_learned_potential": {"lattice_angstrom": [[0.0, 4.361, 0.0], [-10.071, 0.0, 0.0], [-3.946, -2.344, 30.882]], "species": ["Sc", "Pt", "Sc", "Sc", "Pt", "Pt", "Sc", "Sc", "Sc", "Sc", "C", "C", "C", "C", "C", "C", "C", "C", "C", "C", "C", "C", "C", "C", "C", "C", "C", "C", "C", "C", "C", "C", "C", "C", "C", "C", "C", "C", "C", "C", "C", "C", "C", "C", "C", "C", "C", "C", "C", "C", "C", "C", "C", "C", "C", "C", "C", "C", "C", "C", "C", "C", "C", "C", "C", "C", "C", "C", "C", "C", "C", "C", "C", "C", "C", "C", "C", "C", "C", "C", "C", "C", "C", "C", "C", "C", "C", "C", "C", "C", "C", "C", "C", "C", "C", "C", "C", "C", "C", "C", "C", "C", "C", "C", "C", "C", "C", "C", "C", "C", "C", "C", "C", "C", "C", "C", "C", "C", "C", "C", "C", "C", "C", "C", "C", "C", "C", "C", "C", "C", "C", "C", "C", "C", "C", "C", "C", "C", "C", "C", "C", "C", "C", "C", "C", "C", "C", "C", "C", "C", "C", "C", "C", "C", "Sc", "Sc", "Sc", "Pt", "Sc", "Pt", "Sc", "Sc", "Pt", "Sc", "Sc", "Pt", "Sc", "Sc", "Sc", "Pt"], "cartesian_positions_angstrom": [[-4.136, 4.097, -13.217], [-1.437, 4.098, -13.025], [0.342, 1.897, -13.024], [-6.759, 1.914, -13.207], [-8.108, 4.071, -12.301], [-4.652, 1.928, -11.788], [-2.483, 1.663, -10.387], [0.038, 4.14, -10.265], [-5.111, 4.125, -10.139], [-7.55, 1.7, -10.289], [-1.259, 0.728, -8.509], [-2.516, 2.907, -8.497], [-3.768, 0.728, -8.502], [-10.066, 2.891, -8.471], [-6.306, 0.733, -8.469], [-8.804, 0.736, -8.492], [-7.55, 2.918, -8.453], [-5.04, 2.894, -8.407], [-1.262, 3.628, -8.016], [-5.033, 1.458, -7.998], [-3.765, 3.629, -8.001], [-2.518, 1.444, -8.007], [-8.803, 3.637, -7.999], [0.004, 1.456, -8.008], [-6.304, 3.63, -7.969], [-7.552, 1.449, -7.971], [-1.248, 3.633, -6.422], [-3.764, 3.64, -6.411], [-2.516, 1.457, -6.424], [-5.027, 1.428, -6.416], [-8.822, 3.641, -6.413], [-10.074, 1.453, -6.428], [-6.296, 3.632, -6.398], [-7.557, 1.454, -6.412], [-2.504, 4.364, -5.917], [-1.257, 2.179, -5.914], [-3.778, 2.18, -5.916], [-0.002, 4.37, -5.91], [-8.817, 2.183, -5.911], [-5.033, 4.346, -5.897], [-6.285, 2.169, -5.905], [-7.557, -0.003, -5.908], [-2.515, 4.364, -4.366], [-10.071, 0.002, -4.364], [-8.817, 2.183, -4.365], [-1.262, 2.185, -4.363], [-5.038, 4.359, -4.355], [-6.296, 2.179, -4.359], [-3.774, 2.178, -4.367], [-7.558, -0.003, -4.365], [-3.777, 0.726, -3.852], [-5.033, 2.903, -3.852], [-1.258, 0.73, -3.854], [-2.521, 2.91, -3.853], [-8.812, 0.731, -3.852], [-0.002, 2.91, -3.853], [-6.3, 0.726, -3.849], [-7.557, 2.904, -3.849], [-3.777, 0.727, -2.313], [-5.036, 2.907, -2.313], [-1.259, 0.727, -2.313], [-2.518, 2.907, -2.313], [-8.812, 0.727, -2.313], [0.0, 2.907, -2.313], [-6.294, 0.727, -2.313], [-7.553, 2.907, -2.313], [-2.518, 1.454, -1.799], [-3.777, 3.634, -1.799], [0.0, 1.454, -1.799], [-1.259, 3.634, -1.799], [-7.553, 1.454, -1.799], [-8.812, 3.634, -1.799], [-5.036, 1.454, -1.799], [-6.294, 3.634, -1.799], [-2.518, 1.454, -0.257], [-3.777, 3.634, -0.257], [0.0, 1.454, -0.257], [-1.259, 3.634, -0.257], [-7.553, 1.454, -0.257], [-8.812, 3.634, -0.257], [-5.036, 1.454, -0.257], [-6.294, 3.634, -0.257], [-1.259, 2.18, 0.257], [-2.518, 4.361, 0.257], [-8.812, 2.18, 0.257], [0.0, 4.361, 0.257], [-6.294, 2.18, 0.257], [-7.553, 4.361, 0.257], [-3.777, 2.18, 0.257], [-5.036, 4.361, 0.257], [-1.259, 2.18, 1.799], [-2.518, 4.361, 1.799], [-8.812, 2.18, 1.799], [0.0, 4.361, 1.799], [-6.294, 2.18, 1.799], [-7.553, 4.361, 1.799], [-3.777, 2.18, 1.799], [-5.036, 4.361, 1.799], [0.0, 2.907, 2.313], [-1.259, 0.727, 2.313], [-7.553, 2.907, 2.313], [-8.812, 0.727, 2.313], [-5.036, 2.907, 2.313], [-6.294, 0.727, 2.313], [-2.518, 2.907, 2.313], [-3.777, 0.727, 2.313], [0.002, 2.904, 3.852], [-1.261, 0.723, 3.854], [-7.555, 2.916, 3.849], [-8.813, 0.732, 3.852], [-5.034, 2.912, 3.852], [-6.294, 0.736, 3.85], [-2.522, 2.898, 3.853], [-3.78, 0.73, 3.854], [-6.294, 3.643, 4.362], [-7.553, 1.462, 4.363], [-3.776, 3.636, 4.366], [-8.813, 3.639, 4.368], [-0.006, 1.451, 4.37], [-2.518, 1.448, 4.369], [-1.261, 3.624, 4.36], [-5.034, 1.46, 4.363], [-7.555, 1.456, 5.906], [-6.292, 3.641, 5.91], [-8.814, 3.642, 5.915], [-3.774, 3.637, 5.913], [-1.268, 3.615, 5.907], [-2.518, 1.457, 5.917], [-0.003, 1.452, 5.918], [-5.048, 1.452, 5.911], [-8.811, 2.181, 6.406], [-6.303, 2.188, 6.404], [-2.511, -0.002, 6.406], [-7.546, 0.013, 6.417], [-3.785, 2.18, 6.411], [-10.087, 4.353, 6.41], [-5.034, 4.362, 6.421], [-1.261, 2.17, 6.438], [-8.833, 2.181, 7.976], [-2.524, 4.356, 7.971], [-6.298, 2.194, 7.981], [-0.013, 4.356, 7.979], [-7.554, 0.011, 8.007], [-3.788, 2.186, 8.008], [-5.037, 4.362, 8.026], [-1.272, 2.176, 8.064], [-7.565, 2.934, 8.429], [-3.758, 0.714, 8.442], [-8.844, 0.71, 8.473], [-5.055, 2.914, 8.464], [-10.067, 2.893, 8.47], [-1.276, 0.703, 8.472], [-2.546, 2.923, 8.497], [-6.282, 0.749, 8.516], [-7.701, 1.628, 10.1], [-4.613, 1.647, 10.24], [-0.087, 4.101, 10.33], [-2.718, 3.812, 10.602], [-2.059, 1.801, 12.226], [-9.415, 1.784, 12.332], [-7.392, 3.903, 12.463], [-4.236, 3.918, 12.856], [-5.822, 1.729, 12.88], [-0.246, 3.956, 13.693], [-7.961, 1.745, 14.585], [-2.668, 3.931, 15.082], [-4.203, 1.744, 15.243], [-6.151, 3.922, 16.213], [-1.147, 1.761, 15.674], [-8.755, 3.932, 15.901]]}, "structure_relaxed_in_r2scan": {"lattice_angstrom": [[0.0, 4.361, 0.0], [-10.071, 0.0, 0.0], [-4.011, -2.262, 30.825]], "species": ["Sc", "Pt", "Sc", "Sc", "Pt", "Pt", "Sc", "Sc", "Sc", "Sc", "C", "C", "C", "C", "C", "C", "C", "C", "C", "C", "C", "C", "C", "C", "C", "C", "C", "C", "C", "C", "C", "C", "C", "C", "C", "C", "C", "C", "C", "C", "C", "C", "C", "C", "C", "C", "C", "C", "C", "C", "C", "C", "C", "C", "C", "C", "C", "C", "C", "C", "C", "C", "C", "C", "C", "C", "C", "C", "C", "C", "C", "C", "C", "C", "C", "C", "C", "C", "C", "C", "C", "C", "C", "C", "C", "C", "C", "C", "C", "C", "C", "C", "C", "C", "C", "C", "C", "C", "C", "C", "C", "C", "C", "C", "C", "C", "C", "C", "C", "C", "C", "C", "C", "C", "C", "C", "C", "C", "C", "C", "C", "C", "C", "C", "C", "C", "C", "C", "C", "C", "C", "C", "C", "C", "C", "C", "C", "C", "C", "C", "C", "C", "C", "C", "C", "C", "C", "C", "C", "C", "C", "C", "C", "C", "Sc", "Sc", "Sc", "Pt", "Sc", "Pt", "Sc", "Sc", "Pt", "Sc", "Sc", "Pt", "Sc", "Sc", "Sc", "Pt"], "cartesian_positions_angstrom": [[-4.083, 4.098, -13.187], [-1.439, 4.136, -12.986], [0.289, 1.923, -12.972], [-6.8, 1.895, -13.242], [-8.081, 4.036, -12.172], [-4.778, 1.948, -11.713], [-2.522, 1.652, -10.363], [0.016, 4.179, -10.21], [-5.108, 4.129, -10.113], [-7.523, 1.711, -10.278], [-1.264, 0.73, -8.509], [-2.521, 2.919, -8.497], [-3.775, 0.726, -8.491], [-10.07, 2.877, -8.465], [-6.304, 0.731, -8.461], [-8.807, 0.73, -8.487], [-7.543, 2.919, -8.441], [-5.04, 2.88, -8.4], [-1.265, 3.629, -8.015], [-5.037, 1.45, -7.99], [-3.772, 3.629, -7.998], [-2.519, 1.455, -8.005], [-8.803, 3.628, -8.007], [0.001, 1.45, -8.008], [-6.301, 3.63, -7.967], [-7.556, 1.452, -7.972], [-1.256, 3.637, -6.43], [-3.775, 3.643, -6.417], [-2.521, 1.457, -6.424], [-5.031, 1.445, -6.413], [-8.82, 3.64, -6.42], [-10.072, 1.453, -6.427], [-6.294, 3.64, -6.399], [-7.552, 1.454, -6.406], [-2.512, 4.365, -5.92], [-1.259, 2.182, -5.926], [-3.78, 2.187, -5.919], [-0.004, 4.364, -5.92], [-8.814, 2.185, -5.918], [-5.034, 4.361, -5.906], [-6.287, 2.182, -5.91], [-7.559, -0.001, -5.91], [-2.518, 4.362, -4.369], [-10.073, -0.0, -4.371], [-8.81, 2.182, -4.368], [-1.26, 2.182, -4.373], [-5.031, 4.364, -4.366], [-6.291, 2.178, -4.365], [-3.779, 2.183, -4.369], [-7.552, 0.001, -4.363], [-3.775, 0.73, -3.854], [-5.036, 2.912, -3.853], [-1.26, 0.728, -3.858], [-2.519, 2.908, -3.857], [-8.814, 0.727, -3.856], [0.002, 2.907, -3.857], [-6.29, 0.726, -3.852], [-7.55, 2.907, -3.854], [-3.777, 0.727, -2.313], [-5.036, 2.907, -2.313], [-1.259, 0.727, -2.313], [-2.518, 2.907, -2.313], [-8.812, 0.727, -2.313], [0.0, 2.907, -2.313], [-6.294, 0.727, -2.313], [-7.553, 2.907, -2.313], [-2.518, 1.454, -1.799], [-3.777, 3.634, -1.799], [0.0, 1.454, -1.799], [-1.259, 3.634, -1.799], [-7.553, 1.454, -1.799], [-8.812, 3.634, -1.799], [-5.036, 1.454, -1.799], [-6.294, 3.634, -1.799], [-2.518, 1.454, -0.257], [-3.777, 3.634, -0.257], [0.0, 1.454, -0.257], [-1.259, 3.634, -0.257], [-7.553, 1.454, -0.257], [-8.812, 3.634, -0.257], [-5.036, 1.454, -0.257], [-6.294, 3.634, -0.257], [-1.259, 2.18, 0.257], [-2.518, 4.361, 0.257], [-8.812, 2.18, 0.257], [0.0, 4.361, 0.257], [-6.294, 2.18, 0.257], [-7.553, 4.361, 0.257], [-3.777, 2.18, 0.257], [-5.036, 4.361, 0.257], [-1.259, 2.18, 1.799], [-2.518, 4.361, 1.799], [-8.812, 2.18, 1.799], [0.0, 4.361, 1.799], [-6.294, 2.18, 1.799], [-7.553, 4.361, 1.799], [-3.777, 2.18, 1.799], [-5.036, 4.361, 1.799], [0.0, 2.907, 2.313], [-1.259, 0.727, 2.313], [-7.553, 2.907, 2.313], [-8.812, 0.727, 2.313], [-5.036, 2.907, 2.313], [-6.294, 0.727, 2.313], [-2.518, 2.907, 2.313], [-3.777, 0.727, 2.313], [-0.002, 2.905, 3.855], [-1.261, 0.724, 3.858], [-7.555, 2.906, 3.854], [-8.817, 0.723, 3.853], [-5.038, 2.906, 3.855], [-6.296, 0.727, 3.853], [-2.522, 2.904, 3.854], [-3.779, 0.721, 3.861], [-6.296, 3.636, 4.367], [-7.558, 1.451, 4.362], [-3.781, 3.628, 4.372], [-8.814, 3.633, 4.367], [-0.004, 1.452, 4.368], [-2.52, 1.452, 4.367], [-1.261, 3.627, 4.37], [-5.037, 1.453, 4.368], [-7.555, 1.453, 5.904], [-6.3, 3.632, 5.914], [-8.816, 3.626, 5.918], [-3.785, 3.631, 5.918], [-1.265, 3.628, 5.919], [-2.518, 1.443, 5.915], [-0.016, 1.452, 5.922], [-5.038, 1.454, 5.916], [-8.814, 2.166, 6.405], [-6.303, 2.179, 6.404], [-2.523, -0.011, 6.41], [-7.554, 0.009, 6.417], [-3.774, 2.172, 6.422], [-10.078, 4.358, 6.412], [-5.046, 4.363, 6.428], [-1.273, 2.177, 6.437], [-8.82, 2.185, 7.977], [-2.51, 4.353, 7.96], [-6.283, 2.196, 7.968], [-0.008, 4.351, 7.987], [-7.55, 0.013, 8.004], [-3.764, 2.185, 8.006], [-5.03, 4.364, 8.024], [-1.257, 2.169, 8.069], [-7.549, 2.943, 8.418], [-3.75, 0.698, 8.462], [-8.83, 0.719, 8.466], [-5.044, 2.921, 8.447], [-10.059, 2.888, 8.455], [-1.269, 0.706, 8.473], [-2.52, 2.922, 8.494], [-6.265, 0.75, 8.5], [-7.616, 1.607, 10.054], [-4.525, 1.79, 10.261], [-0.034, 4.109, 10.3], [-2.673, 3.986, 10.56], [-1.946, 1.902, 12.09], [-9.293, 1.858, 12.234], [-7.23, 3.95, 12.4], [-4.098, 4.025, 12.856], [-5.724, 1.803, 12.932], [-0.206, 4.032, 13.582], [-7.954, 1.804, 14.51], [-2.6, 4.007, 15.161], [-4.166, 1.829, 15.248], [-6.2, 3.989, 16.05], [-1.071, 1.828, 15.558], [-8.83, 3.997, 15.84]]}}, {"contact_face": "(001)", "contact_strains_percent": [-3.0, -4.7], "area_angstrom2": 54.9, "formula": "C180Pt12Sc24", "electron_barrier_eV": 4.24, "hole_barrier_eV": 1.06, "interface_energy_J_per_m2": 2.76, "k_mesh": [6, 2, 1], "largest_force_eV_per_angstrom": 0.176, "relaxation_settled": true, "thickest_mixed_layer_angstrom": 0.0, "contact_atoms": 36, "contact_atoms_over_3.6_angstrom_from_the_semiconductors": 24, "structure_from_the_learned_potential": {"lattice_angstrom": [[0.0, 4.361, 0.0], [-12.589, 0.0, 0.0], [-2.651, -2.132, 31.504]], "species": ["Sc", "Sc", "Pt", "Pt", "Sc", "Sc", "Pt", "Pt", "Sc", "Sc", "Sc", "Sc", "C", "C", "C", "C", "C", "C", "C", "C", "C", "C", "C", "C", "C", "C", "C", "C", "C", "C", "C", "C", "C", "C", "C", "C", "C", "C", "C", "C", "C", "C", "C", "C", "C", "C", "C", "C", "C", "C", "C", "C", "C", "C", "C", "C", "C", "C", "C", "C", "C", "C", "C", "C", "C", "C", "C", "C", "C", "C", "C", "C", "C", "C", "C", "C", "C", "C", "C", "C", "C", "C", "C", "C", "C", "C", "C", "C", "C", "C", "C", "C", "C", "C", "C", "C", "C", "C", "C", "C", "C", "C", "C", "C", "C", "C", "C", "C", "C", "C", "C", "C", "C", "C", "C", "C", "C", "C", "C", "C", "C", "C", "C", "C", "C", "C", "C", "C", "C", "C", "C", "C", "C", "C", "C", "C", "C", "C", "C", "C", "C", "C", "C", "C", "C", "C", "C", "C", "C", "C", "C", "C", "C", "C", "C", "C", "C", "C", "C", "C", "C", "C", "C", "C", "C", "C", "C", "C", "C", "C", "C", "C", "C", "C", "C", "C", "C", "C", "C", "C", "C", "C", "C", "C", "C", "C", "C", "C", "C", "C", "C", "C", "Sc", "Sc", "Sc", "Sc", "Pt", "Pt", "Sc", "Sc", "Pt", "Pt", "Sc", "Sc", "Sc", "Sc", "Pt", "Pt", "Sc", "Sc", "Sc", "Sc", "Pt", "Pt", "Sc", "Sc"], "cartesian_positions_angstrom": [[-11.116, 3.957, -13.026], [-4.826, 3.994, -12.943], [-3.172, 1.824, -12.591], [-9.467, 1.763, -12.6], [-0.632, 1.807, -12.147], [-6.948, 1.762, -12.128], [-12.418, 3.859, -10.726], [-6.213, 4.085, -10.602], [-8.784, 3.825, -10.388], [-2.384, 4.172, -10.233], [-4.575, 1.843, -10.265], [-10.812, 1.734, -10.211], [-8.851, 0.756, -8.521], [-6.278, 0.707, -8.511], [-12.569, 2.918, -8.514], [-7.545, 2.932, -8.498], [-3.763, 0.72, -8.48], [-2.551, 2.879, -8.486], [-10.057, 2.93, -8.472], [-1.26, 0.718, -8.471], [-5.051, 2.928, -8.419], [-11.339, 0.7, -8.411], [-7.558, 1.462, -8.088], [-0.008, 1.443, -8.041], [-1.258, 3.619, -8.033], [-2.513, 1.452, -7.995], [-8.809, 3.653, -8.006], [-5.032, 1.448, -8.002], [-3.789, 3.636, -7.978], [-11.327, 3.636, -7.974], [-10.072, 1.459, -7.971], [-6.299, 3.636, -7.975], [-7.562, 1.466, -6.454], [-12.591, 1.456, -6.426], [-5.038, 1.456, -6.418], [-2.516, 1.454, -6.409], [-1.267, 3.631, -6.425], [-8.806, 3.656, -6.424], [-11.33, 3.631, -6.41], [-3.772, 3.638, -6.404], [-10.072, 1.46, -6.409], [-6.296, 3.646, -6.415], [-0.006, -0.002, -5.919], [-6.306, 2.186, -5.925], [-7.55, 4.378, -5.919], [-8.811, 2.196, -5.92], [-10.073, 4.364, -5.905], [-3.778, 2.184, -5.907], [-2.516, 4.364, -5.908], [-1.255, 2.182, -5.919], [-5.033, 0.003, -5.905], [-11.335, 2.184, -5.911], [-6.298, 2.184, -4.373], [-0.006, 4.359, -4.369], [-7.553, 0.006, -4.371], [-11.337, 2.18, -4.368], [-5.041, 0.006, -4.366], [-10.072, 0.008, -4.365], [-2.52, 0.002, -4.366], [-3.78, 2.18, -4.364], [-8.817, 2.191, -4.369], [-1.263, 2.175, -4.372], [-3.78, 0.728, -3.853], [-5.038, 2.911, -3.856], [-1.262, 0.724, -3.852], [-2.518, 2.908, -3.856], [-11.335, 0.727, -3.855], [-0.009, 2.905, -3.854], [-8.811, 0.733, -3.859], [-10.08, 2.916, -3.857], [-6.298, 0.733, -3.852], [-7.556, 2.911, -3.855], [-3.777, 0.727, -2.313], [-5.036, 2.907, -2.313], [-1.259, 0.727, -2.313], [-2.518, 2.907, -2.313], [-11.33, 0.727, -2.313], [0.0, 2.907, -2.313], [-8.812, 0.727, -2.313], [-10.071, 2.907, -2.313], [-6.294, 0.727, -2.313], [-7.553, 2.907, -2.313], [-2.518, 1.454, -1.799], [-3.777, 3.634, -1.799], [0.0, 1.454, -1.799], [-1.259, 3.634, -1.799], [-10.071, 1.454, -1.799], [-11.33, 3.634, -1.799], [-7.553, 1.454, -1.799], [-8.812, 3.634, -1.799], [-5.036, 1.454, -1.799], [-6.294, 3.634, -1.799], [-2.518, 1.454, -0.257], [-3.777, 3.634, -0.257], [0.0, 1.454, -0.257], [-1.259, 3.634, -0.257], [-10.071, 1.454, -0.257], [-11.33, 3.634, -0.257], [-7.553, 1.454, -0.257], [-8.812, 3.634, -0.257], [-5.036, 1.454, -0.257], [-6.294, 3.634, -0.257], [-1.259, 2.18, 0.257], [-2.518, 4.361, 0.257], [-11.33, 2.18, 0.257], [0.0, 4.361, 0.257], [-8.812, 2.18, 0.257], [-10.071, 4.361, 0.257], [-6.294, 2.18, 0.257], [-7.553, 4.361, 0.257], [-3.777, 2.18, 0.257], [-5.036, 4.361, 0.257], [-1.259, 2.18, 1.799], [-2.518, 4.361, 1.799], [-11.33, 2.18, 1.799], [0.0, 4.361, 1.799], [-8.812, 2.18, 1.799], [-10.071, 4.361, 1.799], [-6.294, 2.18, 1.799], [-7.553, 4.361, 1.799], [-3.777, 2.18, 1.799], [-5.036, 4.361, 1.799], [0.0, 2.907, 2.313], [-1.259, 0.727, 2.313], [-10.071, 2.907, 2.313], [-11.33, 0.727, 2.313], [-7.553, 2.907, 2.313], [-8.812, 0.727, 2.313], [-5.036, 2.907, 2.313], [-6.294, 0.727, 2.313], [-2.518, 2.907, 2.313], [-3.777, 0.727, 2.313], [0.001, 2.91, 3.857], [-1.262, 0.73, 3.853], [-10.075, 2.906, 3.856], [-11.329, 0.728, 3.856], [-7.556, 2.907, 3.856], [-8.817, 0.724, 3.854], [-5.032, 2.907, 3.852], [-6.3, 0.726, 3.855], [-2.519, 2.911, 3.853], [-3.774, 0.729, 3.853], [-8.817, 3.632, 4.368], [-7.558, 1.454, 4.367], [-5.038, 1.451, 4.362], [-3.779, 3.639, 4.366], [-1.26, 3.636, 4.362], [-6.291, 3.631, 4.358], [-10.073, 1.453, 4.373], [-11.329, 3.632, 4.368], [-12.589, 1.455, 4.366], [-2.518, 1.459, 4.366], [-7.554, 1.445, 5.908], [-1.261, 3.639, 5.903], [-8.814, 3.635, 5.911], [-5.042, 1.463, 5.909], [-3.785, 3.637, 5.909], [-6.299, 3.632, 5.904], [-12.584, 1.462, 5.916], [-2.522, 1.457, 5.907], [-11.332, 3.633, 5.913], [-10.08, 1.453, 5.924], [-2.525, 0.003, 6.402], [-8.811, 2.176, 6.406], [-7.552, 0.002, 6.42], [-5.043, 0.011, 6.41], [-1.26, 2.188, 6.413], [-3.784, 2.188, 6.408], [-12.585, 4.361, 6.406], [-6.3, 2.178, 6.418], [-10.075, -0.005, 6.42], [-11.332, 2.187, 6.442], [-8.82, 2.185, 7.97], [-7.566, 0.001, 7.98], [-12.592, 4.361, 7.967], [-2.514, 4.366, 7.972], [-1.264, 2.196, 7.994], [-3.79, 2.191, 7.989], [-10.074, 4.35, 8.001], [-5.046, 0.016, 8.018], [-6.297, 2.186, 8.026], [-11.323, 2.171, 8.07], [-7.549, 2.934, 8.403], [-1.252, 0.716, 8.407], [-3.76, 0.76, 8.471], [-8.831, 0.717, 8.471], [-5.05, 2.919, 8.464], [-2.537, 2.915, 8.473], [-6.319, 0.716, 8.505], [-11.345, 0.699, 8.49], [-0.011, 2.926, 8.501], [-10.043, 2.888, 8.514], [-8.028, 1.884, 10.21], [-3.881, 3.838, 10.231], [-1.677, 1.812, 10.269], [-10.071, 4.16, 10.392], [-12.64, 3.924, 10.6], [-6.432, 4.124, 10.721], [-11.896, 1.877, 12.127], [-5.625, 1.823, 12.142], [-9.376, 1.872, 12.597], [-3.085, 1.819, 12.59], [-1.421, 4.005, 12.942], [-7.722, 4.027, 13.019], [-4.381, 4.008, 14.113], [-10.668, 4.036, 14.144], [-5.92, 1.838, 14.9], [-12.229, 1.839, 14.882], [-2.282, 1.833, 15.163], [-8.559, 1.845, 15.196], [-6.606, 4.026, 16.334], [-0.329, 4.011, 16.302], [-2.965, 4.019, 16.6], [-9.244, 4.018, 16.621], [-4.51, 1.848, 17.38], [-10.809, 1.823, 17.357]]}, "structure_relaxed_in_r2scan": {"lattice_angstrom": [[0.0, 4.361, 0.0], [-12.589, 0.0, 0.0], [-2.552, -2.046, 31.534]], "species": ["Sc", "Sc", "Pt", "Pt", "Sc", "Sc", "Pt", "Pt", "Sc", "Sc", "Sc", "Sc", "C", "C", "C", "C", "C", "C", "C", "C", "C", "C", "C", "C", "C", "C", "C", "C", "C", "C", "C", "C", "C", "C", "C", "C", "C", "C", "C", "C", "C", "C", "C", "C", "C", "C", "C", "C", "C", "C", "C", "C", "C", "C", "C", "C", "C", "C", "C", "C", "C", "C", "C", "C", "C", "C", "C", "C", "C", "C", "C", "C", "C", "C", "C", "C", "C", "C", "C", "C", "C", "C", "C", "C", "C", "C", "C", "C", "C", "C", "C", "C", "C", "C", "C", "C", "C", "C", "C", "C", "C", "C", "C", "C", "C", "C", "C", "C", "C", "C", "C", "C", "C", "C", "C", "C", "C", "C", "C", "C", "C", "C", "C", "C", "C", "C", "C", "C", "C", "C", "C", "C", "C", "C", "C", "C", "C", "C", "C", "C", "C", "C", "C", "C", "C", "C", "C", "C", "C", "C", "C", "C", "C", "C", "C", "C", "C", "C", "C", "C", "C", "C", "C", "C", "C", "C", "C", "C", "C", "C", "C", "C", "C", "C", "C", "C", "C", "C", "C", "C", "C", "C", "C", "C", "C", "C", "C", "C", "C", "C", "C", "C", "Sc", "Sc", "Sc", "Sc", "Pt", "Pt", "Sc", "Sc", "Pt", "Pt", "Sc", "Sc", "Sc", "Sc", "Pt", "Pt", "Sc", "Sc", "Sc", "Sc", "Pt", "Pt", "Sc", "Sc"], "cartesian_positions_angstrom": [[-11.182, 3.937, -13.014], [-4.902, 3.905, -12.908], [-3.225, 1.728, -12.634], [-9.522, 1.732, -12.613], [-0.718, 1.8, -12.072], [-7.032, 1.678, -11.988], [-12.441, 3.878, -10.667], [-6.179, 3.935, -10.526], [-8.778, 3.835, -10.36], [-2.38, 4.116, -10.22], [-4.554, 1.744, -10.277], [-10.849, 1.774, -10.215], [-8.839, 0.752, -8.502], [-6.291, 0.706, -8.491], [-12.572, 2.903, -8.493], [-7.535, 2.927, -8.487], [-3.754, 0.695, -8.463], [-2.546, 2.855, -8.467], [-10.059, 2.918, -8.465], [-1.248, 0.708, -8.468], [-5.051, 2.934, -8.434], [-11.343, 0.683, -8.423], [-7.557, 1.464, -8.071], [-0.002, 1.436, -8.024], [-1.258, 3.609, -8.008], [-2.511, 1.43, -7.993], [-8.805, 3.644, -8.006], [-5.039, 1.442, -8.005], [-3.784, 3.618, -7.971], [-11.323, 3.619, -7.968], [-10.068, 1.45, -7.982], [-6.299, 3.636, -7.946], [-7.553, 1.457, -6.449], [-12.592, 1.455, -6.427], [-5.033, 1.452, -6.423], [-2.511, 1.441, -6.412], [-1.264, 3.622, -6.424], [-8.804, 3.642, -6.425], [-11.334, 3.624, -6.413], [-3.776, 3.63, -6.406], [-10.08, 1.454, -6.417], [-6.296, 3.632, -6.406], [-0.004, -0.002, -5.918], [-6.298, 2.176, -5.918], [-7.55, 4.367, -5.918], [-8.812, 2.183, -5.935], [-10.073, 4.358, -5.918], [-3.774, 2.174, -5.912], [-2.516, 4.352, -5.908], [-1.259, 2.173, -5.912], [-5.037, -0.003, -5.909], [-11.333, 2.176, -5.908], [-6.294, 2.178, -4.369], [-0.003, 4.36, -4.368], [-7.555, 0.004, -4.369], [-11.333, 2.175, -4.365], [-5.035, 0.001, -4.366], [-10.068, -0.001, -4.369], [-2.52, -0.004, -4.362], [-3.779, 2.175, -4.362], [-8.812, 2.181, -4.377], [-1.26, 2.178, -4.363], [-3.779, 0.723, -3.852], [-5.037, 2.907, -3.856], [-1.261, 0.724, -3.854], [-2.519, 2.904, -3.854], [-11.33, 0.723, -3.856], [-0.002, 2.906, -3.855], [-8.812, 0.728, -3.857], [-10.072, 2.904, -3.858], [-6.294, 0.727, -3.855], [-7.555, 2.906, -3.86], [-3.777, 0.727, -2.313], [-5.036, 2.907, -2.313], [-1.259, 0.727, -2.313], [-2.518, 2.907, -2.313], [-11.33, 0.727, -2.313], [0.0, 2.907, -2.313], [-8.812, 0.727, -2.313], [-10.071, 2.907, -2.313], [-6.294, 0.727, -2.313], [-7.553, 2.907, -2.313], [-2.518, 1.454, -1.799], [-3.777, 3.634, -1.799], [0.0, 1.454, -1.799], [-1.259, 3.634, -1.799], [-10.071, 1.454, -1.799], [-11.33, 3.634, -1.799], [-7.553, 1.454, -1.799], [-8.812, 3.634, -1.799], [-5.036, 1.454, -1.799], [-6.294, 3.634, -1.799], [-2.518, 1.454, -0.257], [-3.777, 3.634, -0.257], [0.0, 1.454, -0.257], [-1.259, 3.634, -0.257], [-10.071, 1.454, -0.257], [-11.33, 3.634, -0.257], [-7.553, 1.454, -0.257], [-8.812, 3.634, -0.257], [-5.036, 1.454, -0.257], [-6.294, 3.634, -0.257], [-1.259, 2.18, 0.257], [-2.518, 4.361, 0.257], [-11.33, 2.18, 0.257], [0.0, 4.361, 0.257], [-8.812, 2.18, 0.257], [-10.071, 4.361, 0.257], [-6.294, 2.18, 0.257], [-7.553, 4.361, 0.257], [-3.777, 2.18, 0.257], [-5.036, 4.361, 0.257], [-1.259, 2.18, 1.799], [-2.518, 4.361, 1.799], [-11.33, 2.18, 1.799], [0.0, 4.361, 1.799], [-8.812, 2.18, 1.799], [-10.071, 4.361, 1.799], [-6.294, 2.18, 1.799], [-7.553, 4.361, 1.799], [-3.777, 2.18, 1.799], [-5.036, 4.361, 1.799], [0.0, 2.907, 2.313], [-1.259, 0.727, 2.313], [-10.071, 2.907, 2.313], [-11.33, 0.727, 2.313], [-7.553, 2.907, 2.313], [-8.812, 0.727, 2.313], [-5.036, 2.907, 2.313], [-6.294, 0.727, 2.313], [-2.518, 2.907, 2.313], [-3.777, 0.727, 2.313], [0.0, 2.906, 3.855], [-1.258, 0.726, 3.857], [-10.071, 2.905, 3.856], [-11.33, 0.725, 3.859], [-7.55, 2.911, 3.856], [-8.811, 0.728, 3.858], [-5.034, 2.908, 3.854], [-6.293, 0.729, 3.855], [-2.518, 2.906, 3.852], [-3.776, 0.728, 3.854], [-8.814, 3.634, 4.367], [-7.55, 1.458, 4.366], [-5.034, 1.455, 4.364], [-3.776, 3.636, 4.361], [-1.261, 3.63, 4.364], [-6.288, 3.636, 4.369], [-10.073, 1.451, 4.371], [-11.327, 3.628, 4.368], [-12.588, 1.455, 4.37], [-2.517, 1.455, 4.364], [-7.549, 1.456, 5.909], [-1.258, 3.634, 5.908], [-8.81, 3.633, 5.916], [-5.034, 1.459, 5.913], [-3.774, 3.64, 5.907], [-6.291, 3.638, 5.92], [-12.586, 1.452, 5.918], [-2.519, 1.458, 5.914], [-11.332, 3.624, 5.917], [-10.072, 1.449, 5.928], [-2.516, 0.002, 6.407], [-8.804, 2.176, 6.416], [-7.553, 0.008, 6.414], [-5.027, 0.009, 6.421], [-1.259, 2.179, 6.423], [-3.782, 2.191, 6.413], [-12.586, 4.356, 6.406], [-6.29, 2.179, 6.425], [-10.077, -0.009, 6.422], [-11.331, 2.172, 6.447], [-8.815, 2.18, 7.981], [-7.559, 0.01, 7.969], [-12.585, 4.354, 7.946], [-2.508, 4.373, 7.972], [-1.256, 2.188, 8.004], [-3.783, 2.199, 7.994], [-10.079, 4.348, 8.004], [-5.037, 0.02, 8.005], [-6.291, 2.192, 8.022], [-11.328, 2.168, 8.069], [-7.54, 2.946, 8.421], [-1.242, 0.696, 8.435], [-3.75, 0.774, 8.465], [-8.824, 0.712, 8.463], [-5.047, 2.922, 8.469], [-2.54, 2.935, 8.463], [-6.311, 0.725, 8.494], [-11.349, 0.705, 8.486], [-0.005, 2.924, 8.492], [-10.045, 2.878, 8.5], [-8.02, 1.849, 10.211], [-3.903, 3.874, 10.219], [-1.728, 1.891, 10.278], [-10.096, 4.155, 10.356], [-12.695, 4.058, 10.525], [-6.429, 4.108, 10.667], [-11.839, 1.952, 11.985], [-5.565, 1.825, 12.07], [-9.35, 1.897, 12.61], [-3.059, 1.9, 12.633], [-1.384, 4.086, 12.908], [-7.692, 4.051, 13.012], [-4.34, 4.044, 14.189], [-10.624, 4.078, 14.146], [-5.964, 1.853, 14.804], [-12.229, 1.904, 14.734], [-2.242, 1.89, 15.228], [-8.582, 1.872, 15.275], [-6.603, 4.051, 16.307], [-0.262, 4.069, 16.258], [-2.882, 4.086, 16.728], [-9.207, 4.037, 16.795], [-4.504, 1.895, 17.345], [-10.808, 1.864, 17.387]]}}], "notes_on_the_results": {"notes": ["the search could add or remove atoms at the chemical potentials given, as if from a reservoir, and the interface energy includes what that gained; had the two crystals been their only source, with pure elements left over, the same cells would give 2.86 J/m², or less if those elements reacted in turn"]}, "run_times": ["structure search with the learned potential PET-MAD, 2 runs (170 to 216 atoms): 1,319 to 1,447 s each on 16 vCPUs (AMD EPYC).", "r²SCAN relaxation in our DFT code, 2 runs (170 to 216 atoms): 490 to 604 s each on 16 vCPUs (AMD EPYC).", "r²SCAN single point in our DFT code (170 atoms): 315 s on 16 vCPUs (AMD EPYC).", "r²SCAN single point in our DFT code (216 atoms): 170 s on 16 vCPUs (AMD EPYC)."]}